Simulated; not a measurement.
{"material": "amorphous Ge₃₀Te₅₄Se₁₆", "family": "infrared chalcogenide glasses", "design": {"base": "Te", "second": "Ge", "second_percent": 30, "third": "Se", "third_percent": 16, "fourth": null, "fourth_percent": 0}, "nominal_atomic_percent": {"Ge": 30.0, "Se": 16.0, "Te": 54.0}, "method": "One cell of this glass, which learned potentials quenched from the melt and DFT then relaxed. One cell's values scatter about the glass's. The melts were cooled under a load, which was chosen to bring six trial glasses near their measured densities. So fast a quench leaves more disorder than a real glass has, and the composition may really crystallise or unmix. VASP then calculated the cells in r²SCAN+rVV10 at one k-point, without spin. A cell counts as relaxed if no force is over 0.15 eV/Å. A learned potential proposes how the ions follow a strain or a field, and directions in which it slides are pinned. That can leave one cell's modulus a fifth too high. The moduli are Voigt's averages, an upper bound. Neighbours are counted within 0.4 Å of the sum of their covalent radii but not across four-membered rings, and their means are over the atoms. The mean bond length averages each kind of bond's median. The formation energy is from the elements' crystals and molecules, whose runs had their own cutoff and k-meshes, with no correction. The electrons' responses are plain r²SCAN's. The spectrum is of independent electrons on a finer mesh, with the empty bands raised by HSE06's shift. Tauc's line is fitted where α is 100,000 to 400,000 per cm. The index is at 1550 nm, from that spectrum alone. The index leaves out the defects' absorption, below the Tauc gap or under 0.25 eV in r²SCAN. A nearly gapless cell's index can be a fifth from the others'.", "check_against_measurements": {"summary": "Against measurements on chalcogenide films and glasses, this method's mean error, and its root-mean-square error in a change, were: density 3% low and 4% (32 cases, and 1 with no value); Young's modulus 14% low and 20% (32 cases); index 7% high and 11% (18 cases); dielectric constant κ 4% high and 24% (8 cases, and 2 with no value); Tauc gap 22% low and 29% (27 cases). Over amorphous materials of all sorts, they were 1% high and 2% for 50 bond lengths, and 1% high and 13% for 53 coordination numbers. Between like materials the Tauc gap did no better than predicting no change. There were too few cases to judge dielectric constant κ. No formation energy or thermal conductivity was compared.", "properties": {"density": {"bar": "met", "least_change_taken_as_resolved": "10%"}, "Young's modulus": {"bar": "missed, with an error in a change of 20%, against a bar of 13% and 44% for predicting no change", "least_change_taken_as_resolved": "22%"}, "refractive index": {"bar": "missed, with an error in a change of 11%, against a bar of 3.5% and 22% for predicting no change", "least_change_taken_as_resolved": "13%"}, "mean bond length": {"bar": "missed, with an error in a change of 2.7% among films, against a bar of 2% and 22% for predicting no change", "least_change_taken_as_resolved": "4%"}, "mean coordination number": {"bar": "missed, with an error in a change of 13% (15% among films), against a bar of 10% and 69% for predicting no change", "least_change_taken_as_resolved": "17%"}}, "failed": {"Tauc gap, between like materials": "an error in a change of 29%, against a bar of 9% and 24% for predicting no change"}}, "atoms_in_the_cell": {"Ge": 30, "Se": 16, "Te": 54}, "density_g_per_cm3": 5.012, "youngs_modulus_gpa": 17.761, "mean_coordination": 2.62, "mean_bond_length_angstrom": 2.588, "formation_energy_ev_per_atom": -0.008, "static_dielectric_constant": 16.455, "refractive_index": 3.669, "tauc_gap_ev": 0.754, "bulk_modulus_gpa": 15.54, "shear_modulus_gpa": 6.781, "electronic_dielectric_constant": 11.312, "hse06_gap_between_levels_at_gamma_ev": 0.992, "failures": [], "structure_from_the_learned_potential": {"cubic_cell_side_angstrom": 15.004, "positions_angstrom": {"Ge": [[8.863, 13.645, 4.097], [5.379, 14.032, 9.22], [9.191, 10.273, 5.738], [8.124, 1.68, 2.233], [5.685, 11.337, 4.61], [4.96, 3.523, 14.998], [7.71, 10.256, 13.05], [14.813, 13.356, 11.582], [11.229, 14.891, 11.727], [4.865, 11.031, 11.08], [13.955, 5.92, 12.743], [2.121, 8.204, 1.899], [6.232, 4.771, 5.876], [14.797, 7.833, 9.436], [1.977, 0.955, 8.608], [8.886, 2.685, 14.487], [1.014, 3.314, 10.404], [12.224, 4.907, 5.115], [7.55, 5.74, 9.468], [2.358, 10.337, 13.963], [12.819, 8.938, 6.108], [2.157, 5.849, 0.852], [0.999, 14.368, 5.222], [13.816, 1.642, 3.993], [13.926, 10.211, 9.238], [11.565, 7.664, 3.026], [8.904, 10.128, 3.132], [4.817, 12.783, 12.764], [9.712, 5.605, 12.719], [3.742, 5.505, 3.988]], "Se": [[10.361, 6.25, 4.529], [3.847, 4.327, 6.012], [1.108, 1.68, 4.679], [9.087, 3.757, 1.608], [0.455, 11.115, 10.746], [2.844, 13.666, 3.929], [12.134, 9.781, 4.013], [10.829, 3.266, 13.288], [9.368, 1.0, 4.159], [3.623, 9.716, 0.901], [0.946, 3.038, 8.037], [2.156, 4.318, 2.677], [4.386, 5.841, 14.987], [0.369, 7.569, 11.722], [1.598, 1.065, 10.961], [7.168, 10.657, 10.753]], "Te": [[4.462, 0.085, 1.02], [6.288, 5.464, 3.309], [9.191, 13.405, 12.254], [9.661, 12.368, 1.978], [12.7, 13.866, 9.824], [6.304, 11.838, 14.641], [9.787, 1.855, 10.811], [10.584, 8.71, 7.516], [2.391, 12.948, 13.729], [13.856, 6.661, 2.237], [6.259, 13.849, 4.206], [12.801, 0.486, 13.683], [3.072, 11.251, 4.792], [13.81, 13.184, 4.336], [0.821, 13.788, 7.734], [7.608, 2.733, 6.808], [6.397, 9.589, 2.855], [12.857, 3.785, 2.832], [4.392, 0.884, 7.678], [10.047, 5.953, 10.045], [7.58, 7.662, 13.453], [6.447, 3.365, 9.236], [11.817, 7.118, 13.549], [10.196, 11.052, 13.301], [12.449, 0.827, 6.073], [2.855, 4.857, 11.455], [7.692, 13.335, 8.133], [5.557, 14.99, 11.659], [14.879, 9.452, 14.187], [14.168, 6.608, 5.845], [14.755, 10.571, 6.747], [13.509, 3.889, 11.125], [3.534, 9.039, 12.035], [9.435, 0.515, 8.374], [6.738, 10.499, 6.846], [11.519, 11.316, 9.214], [7.026, 6.9, 7.172], [5.459, 2.329, 2.451], [3.012, 1.879, 14.436], [3.824, 11.947, 8.938], [0.46, 4.461, 14.364], [11.625, 3.327, 7.067], [3.711, 5.895, 9.082], [13.424, 12.786, 13.862], [6.828, 3.634, 13.177], [13.596, 5.683, 8.519], [5.953, 6.956, 11.225], [10.291, 12.633, 6.055], [2.125, 8.127, 8.266], [9.795, 8.392, 1.322], [8.543, 0.187, 0.143], [14.836, 9.525, 1.981], [13.537, 14.859, 2.145], [2.778, 7.901, 4.39]]}}, "structure_relaxed_by_dft": {"cubic_cell_side_angstrom": 15.071, "positions_angstrom": {"Ge": [[8.898, 13.693, 4.218], [5.466, 14.204, 9.279], [9.168, 10.296, 5.829], [8.158, 1.645, 2.327], [5.669, 11.424, 4.721], [4.933, 3.588, 0.106], [7.87, 10.222, 13.004], [14.897, 13.381, 11.644], [11.317, 14.903, 11.851], [4.98, 11.09, 11.108], [13.972, 5.939, 12.747], [2.146, 8.432, 1.907], [6.217, 4.776, 5.907], [14.827, 7.801, 9.461], [1.958, 0.918, 8.693], [8.977, 2.709, 14.655], [1.026, 3.308, 10.478], [12.353, 4.851, 4.876], [7.546, 5.793, 9.455], [2.482, 10.381, 13.987], [12.809, 8.947, 5.985], [2.082, 6.043, 0.911], [0.973, 14.42, 5.324], [13.639, 1.559, 4.019], [13.978, 10.181, 9.279], [11.562, 7.698, 2.897], [8.902, 10.131, 3.246], [4.96, 12.843, 12.804], [9.747, 5.507, 12.6], [3.744, 5.595, 3.989]], "Se": [[10.465, 6.225, 4.454], [3.812, 4.397, 6.006], [0.896, 1.625, 4.748], [9.225, 3.694, 1.749], [0.491, 11.2, 10.654], [2.851, 13.791, 4.005], [12.099, 9.834, 3.927], [10.936, 3.24, 13.428], [9.435, 0.963, 4.248], [3.855, 9.618, 0.738], [0.933, 3.013, 8.106], [2.101, 4.476, 2.715], [4.351, 5.919, 0.058], [0.35, 7.56, 11.756], [1.646, 1.067, 11.058], [7.266, 10.591, 10.724]], "Te": [[4.456, 0.124, 1.026], [6.289, 5.484, 3.326], [9.273, 13.448, 12.45], [9.706, 12.369, 2.125], [12.731, 13.828, 9.902], [6.536, 11.889, 14.608], [9.909, 1.859, 10.963], [10.596, 8.68, 7.462], [2.546, 12.984, 13.773], [13.613, 6.729, 1.856], [6.294, 13.929, 4.329], [12.957, 0.421, 13.78], [3.058, 11.359, 4.752], [13.911, 13.119, 4.486], [0.783, 13.827, 7.836], [7.631, 2.772, 6.919], [6.378, 9.635, 3.008], [13.27, 3.804, 2.711], [4.368, 0.923, 7.719], [10.073, 5.855, 9.909], [7.673, 7.66, 13.465], [6.354, 3.466, 9.257], [11.767, 7.143, 13.373], [10.328, 11.017, 13.312], [12.412, 0.669, 6.146], [2.866, 4.88, 11.517], [7.786, 13.478, 8.243], [5.601, 0.044, 11.748], [0.006, 9.569, 14.358], [14.191, 6.671, 5.732], [14.766, 10.495, 6.756], [13.571, 3.895, 11.132], [3.566, 9.115, 11.992], [9.44, 0.635, 8.463], [6.77, 10.577, 6.964], [11.577, 11.264, 9.225], [6.918, 6.969, 7.179], [5.446, 2.382, 2.527], [2.943, 1.959, 14.651], [3.912, 12.11, 9.013], [0.438, 4.583, 14.476], [11.591, 3.307, 6.807], [3.618, 5.936, 9.114], [13.595, 12.789, 13.962], [6.919, 3.843, 13.45], [13.633, 5.68, 8.431], [5.993, 6.919, 11.295], [10.317, 12.627, 6.172], [2.084, 8.208, 8.306], [9.599, 8.417, 1.385], [8.544, 0.18, 0.178], [0.245, 10.197, 1.964], [13.502, 14.699, 2.275], [2.881, 8.019, 4.379]]}}, "run_times": ["melt and quench on a learned NEP in LAMMPS, and an anneal on PET-MAD-S 1.6, 6 runs (100 atoms): 941 to 1,398 s each on 4 vCPUs (AMD EPYC).", "r²SCAN+rVV10 relaxation in VASP, 6 runs (100 atoms): 719 to 1,216 s each on 16 vCPUs (AMD EPYC, Intel Xeon).", "r²SCAN response to a field in VASP, 4 runs (100 atoms): 2,917 to 4,299 s each on 16 vCPUs (AMD EPYC).", "r²SCAN+rVV10 force constants in VASP, 4 runs (100 atoms): 693 to 1,185 s each on 16 vCPUs (AMD EPYC).", "r²SCAN+rVV10 elastic constants in VASP, 6 runs (100 atoms): 857 to 1,564 s each on 16 vCPUs (AMD EPYC, Intel Xeon).", "HSE06 levels in VASP, 4 runs (100 atoms): 224 to 320 s each on 16 vCPUs (AMD EPYC, Intel Xeon).", "r²SCAN optical spectrum in VASP, 4 runs (100 atoms): 644 to 1,054 s each on 16 vCPUs (AMD EPYC)."]}